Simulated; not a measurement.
{"formula": "CsYCdSe3", "space_group": "Cmcm", "property": "relaxed structure and ground state", "method": {"name": "r²SCANh", "program": "dft", "in_general": "The crystal is relaxed with density functional theory in a plane-wave PAW code, using r²SCANh, a hybrid of r²SCAN with a tenth of exact exchange, with spin. DFT starts from a learned potential's guess (PET-MAD or PET-OMat) where that lies near the starting structure, and from the starting structure too where the guess goes far. A few collinear magnetic orders are tried wherever a moment survives, and the relaxation keeps the starting symmetry unless such an order lowers it. All this is at 0 K, for perfectly ordered crystals, without zero-point energy, spin–orbit coupling, a Hubbard U or long-range dispersion forces. Here r²SCAN relaxes each crystal first and searches its magnetic orders. r²SCANh then relaxes it again on a coarser k-mesh, and its energy is corrected to the usual mesh by the change that r²SCAN shows between the two. That leaves an error of about 2 meV per atom in an insulator, and up to 20 in a metal. Where both functionals give a crystal no moments and a gap of over 0.15 eV, and r²SCAN shows that the coarser mesh displaces its structure, that is corrected in the same way."}, "structure": {"cell": {"a": 4.276, "b": 16.111, "c": 11.165}, "sites": [["Cs", "4c", 0, 0.2573, 0.25], ["Y", "4a", 0, 0, 0], ["Cd", "4c", 0, 0.5414, 0.25], ["Se", "4c", 0, 0.9416, 0.25], ["Se", "8f", 0, 0.382, 0.5457]], "relaxed_in": "r²SCANh", "starting_structure": "a measured one from the Crystallography Open Database", "before_relaxation": {"space_group": "Cmcm", "cell": {"a": 4.239, "b": 15.819, "c": 11.064}, "sites": [["Cs", "4c", 0, 0.2576, 0.25], ["Y", "4a", 0, 0, 0], ["Cd", "4c", 0, 0.5423, 0.25], ["Se", "4c", 0, 0.9408, 0.25], ["Se", "8f", 0, 0.3796, 0.5451]]}}, "values": {"volume_Å3_per_atom": 32.05, "density_g_per_cm3": 4.93, "formation_energy_eV_per_atom": -1.655, "band_gap_eV": 3.26, "least_direct_gap_eV": 3.26, "magnetic_order": "none"}, "measured": ["Measured at 153 K: a = 4.239 Å, b = 15.819 Å and c = 11.064 Å (Mitchell et al., Inorganic Chemistry, 2003; COD 4313788). The relaxed volume is 3.7% larger. In the measured cell, the relaxed fractional coordinates put every atom within 0.04 Å of its measured place."], "notes_on_the_results": {"notes": ["Relaxed CsYCdSe₃: space group Cmcm, 12 atoms in the primitive cell, 32.05 Å³ per atom, 4.93 g/cm³", "Neighbours: Cs has 8 Se (2 at 3.66, 4 at 3.85 and 2 at 3.86 Å). Y has 6 Se (4 at 2.91 and 2 at 2.95 Å) [YSe₆ octahedron, angles 85 to 95°]. Cd has 4 Se (2 at 2.59 and 2 at 2.67 Å) [CdSe₄ tetrahedron, angles 106 to 123°]. Se1 has 2 Cd at 2.67 Å (106° apart), 2 Y at 2.95 Å and 2 Cs at 3.66 Å. Se2 has 1 Cd at 2.59 Å, 2 Y at 2.91 Å and 3 Cs (2 at 3.85 and 1 at 3.86 Å). The shortest Y–Cd distance is 3.58 Å.", "Formation energy: −1.655 eV per atom, from bcc Cs (space group Im-3m), hcp Y (space group P6_3/mmc, ferromagnetic in the lowest state that our search found in r²SCANh, unlike the real metal; the moments lower it by about 75 meV per atom), hcp Cd (space group P6_3/mmc) and trigonal Se (space group P3_121).", "Magnetism: no moments.", "r²SCAN had relaxed the crystal to 32.10 Å³ per atom.", "Band gap (r²SCANh): 3.26 eV, direct, at Γ. On this structure r²SCAN's gap is 2.71 eV, and direct."]}, "run_times": {"this_calculation": ["r²SCAN single point, 4 runs (12 atoms): from 9 s (20 k-points) to 20 s (120 k-points) on 4 vCPUs (AMD EPYC), summing to 62 s.", "r²SCAN relaxation (12 atoms, 24 k-points, 4 steps): 13 s on 4 vCPUs (AMD EPYC).", "r²SCANh relaxation (12 atoms, 20 k-points, 4 steps): 35 s on 16 vCPUs (AMD EPYC).", "r²SCAN single point with band energies (12 atoms, 24 k-points, bands at 49 k-points): 6 s on 16 vCPUs (AMD EPYC).", "r²SCAN single point with band energies (12 atoms, 24 k-points, bands at 8 k-points): 9 s on 4 vCPUs (AMD EPYC).", "r²SCANh single point with band energies (12 atoms, 24 k-points, bands at 1 k-point): 34 s on 16 vCPUs (Intel Xeon).", "Together these used 26 vCPU-minutes."]}}